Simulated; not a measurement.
{"step": "ScBr3* → ScBr2* + Br*", "covered_by": "Sc*, 12 in the cell, or 10.3 a nm²", "face": "Al₃Sc(111)", "about": "Part of a network of reactions for the thermal atomic layer deposition of Al3Sc on itself. The slab was cut from the crystal at rev-vdW-DF2's lattice (a = 4.094 Å), and is 7.3 Å thick, with its lowest 50% of atoms held and Al and Sc outermost. In rev-vdW-DF2 it had the lowest surface energy of 9 endings of 5 low-index faces that aren't polar, each in its smallest cell, at chemical potentials midway between those of the film's equilibria with its two neighbouring solids. In rev-vdW-DF2's tests of this slab with Cl, CO and an adatom, a finer k-mesh than the energies' moved an energy of adsorption by up to 0.03 eV (2.3%), a wider cell (where the site was the same) by 0.04 eV (2.8%), and more held layers by 0.11 eV (7.6%), where the percentages are of those energies' mean size.", "method": "Plane-wave PAW DFT in our DFT code. rev-vdW-DF2 made the structures and vibrations, from starts that learned potentials proposed, and r²SCAN+rVV10, optB88-vdW and RPBE are single points on those structures. optB88-vdW is close kin to rev-vdW-DF2, so their agreement shows little. RPBE has no dispersion, so it binds large fragments too weakly, to the slab and to each other. A star marks what is adsorbed. Energies are electronic, with no zero-point energy unless they say so. PET-MAD ran with D3 dispersion. The slab is Al48Sc16, with its lowest 32 atoms held, in a cell of 1.16 nm² by 27.5 Å, with a dipole correction. Its k-mesh is 2×2 shifted for structures and 3×3 shifted for energies, which are extrapolated from a Gaussian smearing of 0.2 eV. Each energy had a search for lower electronic states. rev-vdW-DF2's also tested for a magnet, and the other methods have spin only where it found one. But r²SCAN+rVV10, which favours magnets, was tried with spin on this layer in any case. In a bond or a structure the slab's atoms are marked (s) and the layer's (l), and z is from the slab's highest atom under the layer alone. Atoms count as bonded within 1.22 times the sum of their covalent radii plus 0.1 Å, and hollows of different stacking aren't told apart. Wavenumbers are with the slab held still, so by the reduced mass the stretch of a bond to one of its atoms is too low, by up to about half where that atom is much the lighter. The layer is held still too, so the stretch of a heavy atom's bond to one of its light atoms can be several times too low. The layer serves as the surface. Its atoms stay near their places in the lowest arrangement found in which all touch the slab, and none of the slab's moves by over about 1.8 Å. Each energy is taken against that layer alone. Whatever the equation names is added to the whole layer. Whether such a layer would form, or last at a process's temperature, isn't tested here. Each reactant and product is at its lowest found, in a cell of its own with the whole layer.", "the_layer_alone_in_rev-vdW-DF2": {"copies_by_their_bonds": {"Sc to 3 Al": 8, "Sc to 1 Sc": 4}, "contacts_of_bonding_length_between_copies": {"Sc–Sc": 36}}, "search": "The learned potential PET-MAD began 18 scans and 40 guesses with the bonds half made, and refined the lowest. DFT tried 2 of its lowest paths, and a lower one may exist. Moves between sites are taken to be faster than the step.", "known_errors": ["Against 15 barriers of small molecules on Ru, Rh, Ir and NiAl, derived from measurements (three are those of functionals that match molecular beams, one of them RPBE), the mean absolute error was 0.41 eV (46% of the mean size) in rev-vdW-DF2, 0.50 (55%) in r²SCAN+rVV10, 0.35 (39%) in optB88-vdW and 0.16 (18%) in RPBE. On average rev-vdW-DF2 put the 7 from the gas 0.56 eV (77%) too low, the 5 splittings on the surface 0.29 eV (31%) too low and the 3 recombinations 0.28 eV (22%) too high. In rev-vdW-DF2, 29 differences between them of over 0.2 eV (0.87 on average) were 58% off, and 86% had the right sign. So rev-vdW-DF2 missed our pass mark (0.2 eV and 25%, with differences under 50% off and 85% right in sign). RPBE met it. Trends between faces are barely tested. No measured case had a halogen, a precursor or a large ligand, or was on Mo or a silicide.", "In all 26 whole reactions that were checked against tabulated enthalpies (of metal halides, carbonyls and RuO₄), all four methods put the way from the gaseous precursor to the film too far uphill, by a mean 1.6 to 1.9 eV a molecule (47% to 57% of the mean size). Their spread doesn't show this error, and how it's shared among the steps is unknown.", "That check is of clean faces. Among spectators only two values were checked, water's binding among O on Ru and CO's barrier to burning among O on Rh (with 0.44 of a layer, against the measured 0.5), and the mean absolute error was 0.18 eV (20% of the mean size) in rev-vdW-DF2, 0.33 (37%) in r²SCAN+rVV10, 0.18 (21%) in optB88-vdW and 0.27 (30%) in RPBE. These are too few for a pass.", "A lower arrangement may exist. A fragment that is no step's reactant has seldom had such a start.", "Of 161 random states and tops on covered faces, a search twice as long from another seed found one lower by over 0.1 eV for 29 (18%), by 1.12 eV at most, and only a higher one for 25. It found one for 1 of the 2 that had none.", "In 14 random cases with no spin in the narrower cells, VASP's r²SCAN+rVV10 gave the saddles' heights over their two ends within 0.008 eV of this program's on average (1.0% of their mean size), and 0.04 eV at worst."], "outcome": "The top is a saddle that was converged on DFT's forces, with a negative curvature along its mode. DFT relaxations from its two sides gave the structures before and after it. Those could stop at 0.05 eV/Å, so either may be a shelf and no true minimum.", "top_above_the_reactants_eV": {"covered": {"rev-vdW-DF2": 0.29, "r²SCAN+rVV10": 0.28, "optB88-vdW": 0.28, "RPBE": 0.47, "range": "0.19 eV, 58% of their mean size (0.01 eV without RPBE)"}, "clean": {"r²SCAN+rVV10": 0.87, "optB88-vdW": 0.81, "RPBE": 0.76}}, "top_above_the_free_molecule_eV": {"covered": {"rev-vdW-DF2": -3.99, "r²SCAN+rVV10": -4.22, "optB88-vdW": -4.13, "RPBE": -2.98, "range": "1.24 eV, 32% of their mean size (0.23 eV without RPBE)", "signs": "agree"}, "clean": {"r²SCAN+rVV10": -2.49, "optB88-vdW": -2.48, "RPBE": -1.22}}, "rise_of_the_top_from_the_clean_face_eV": {"r²SCAN+rVV10": -1.73, "optB88-vdW": -1.65, "RPBE": -1.76, "signs": "agree"}, "rates": {"about": "By transition-state theory, at kT/h over the highest in free energy of the top and the two sides, with no tunnelling, diffusion or count of equivalent paths. Where two fragments meet, a constant is per site, and is to be multiplied by both coverages. The adsorbate's atoms vibrate harmonically on a rigid slab, with imaginary modes and those under 50 cm⁻¹ raised to that, which understates the entropy of what is loosely bound. They leave out the layer's own vibrations and the entropy of its arrangements. The products apart have no energy here, so no rise to them is counted.", "°C": [200, 300, 400], "forward": {"rev-vdW-DF2_zero_point_change_to_the_top_eV": -0.01, "rev-vdW-DF2_prefactor_over_the_top_at_300_°C_per_s": "2.9e+12", "log10_rate_constant_per_s": {"rev-vdW-DF2": [9.5, 10.0, 10.4], "r²SCAN+rVV10": [9.6, 10.1, 10.4], "optB88-vdW": [9.6, 10.1, 10.5], "RPBE": [7.5, 8.4, 9.0], "range": [2.1, 1.7, 1.5], "range_without_RPBE": [0.1, 0.1, 0.1]}}, "from_the_gas": {"about": "Of an ideal gas that is trapped at every collision, and then either leaves or takes this step, on 15 sites a nm².", "collisions_per_site_and_s_at_10_Pa": [4800.0, 4300.0, 4000.0], "log10_chance_per_collision": {"rev-vdW-DF2": [0.0, 0.0, 0.0], "r²SCAN+rVV10": [0.0, 0.0, 0.0], "optB88-vdW": [0.0, 0.0, 0.0], "RPBE": [0.0, 0.0, 0.0], "range": [0.0, 0.0, 0.0], "range_without_RPBE": [0.0, 0.0, 0.0]}}}, "in_rev-vdW-DF2": {"apart": {"ScBr3*": "Sc to 4 Sc; Br to 1 Sc (×3)"}, "along_the_path": {"before": {"eV_against_the_top_on_the_structures_mesh": -0.28, "parting_Sc1–Br2_Å": 2.65, "bonded": "Sc to 4 Sc; Br to 1 Sc (×3)"}, "top": {"eV_against_the_top_on_the_structures_mesh": 0.0, "parting_Sc1–Br2_Å": 3.24, "bonded": "Sc to 4 Sc; Br to 2 Sc; Br to 1 Sc (×2)"}, "after": {"eV_against_the_top_on_the_structures_mesh": -0.2, "parting_Sc1–Br2_Å": 4.42, "bonded": "Sc to 4 Sc; Br to 3 Sc; Br to 1 Sc (×2)"}}, "at_the_top": {"bonds_to_the_slab_Å": {"Sc1–Sc(l)": [2.81, 3.43, 3.5, 3.54], "Br2–Sc(l)": [2.69, 2.83], "Br3–Sc(l)": [2.65], "Br4–Sc(l)": [2.67]}, "own_bonds_Å": {"Sc1–Br2": 3.24, "Sc1–Br3": 2.65, "Sc1–Br4": 2.64}, "bader_charge_e": -1.53, "bader_charges_e": {"Sc1": 0.76, "Br2": -0.83, "Br3": -0.72, "Br4": -0.74}, "work_function_eV": {"the_layer_alone": 3.72, "with_it": 3.94}, "moment_of_the_cell_μB": 0.33, "wavenumbers_cm-1": "54i 27 30 53 67 71 111 114 124 142 206 224", "structure_Å": "Sc1 0.00 0.00 4.83; Br2 1.51 -2.87 4.77; Br3 -2.07 -1.36 5.79; Br4 0.10 2.41 5.90; Sc(l) -0.11 0.25 2.03; Sc(l) -0.10 3.22 3.36; Sc(l) -2.73 -1.32 3.22; Sc(l) 2.68 -1.26 2.95; Sc(l) -0.08 -3.02 2.43"}}, "doubts": ["Some of these results are doubtful; see the notes after them."], "notes_on_the_results": {"doubts": ["ScBr3* has a moment in r²SCAN+rVV10 that differs from rev-vdW-DF2's by over 2 μB, so that energy may include the slab's own magnetism.", "In rev-vdW-DF2 1 of 5 starts of ScBr3* didn't stay as they were. The lowest of those became ScBr2* + Br*, 0.06 eV above the given state, which may be short-lived.", "On PET-MAD 48 of 112 starts of ScBr3* broke up, so it may split as it lands. Its state is only the lowest that stayed whole.", "The layer alone has a moment in r²SCAN+rVV10 that differs from rev-vdW-DF2's by over 2 μB, so that energy may include the slab's own magnetism."]}, "run_times": ["a search for a fragment's layers with the learned potential PET-MAD (84 atoms): 1,214 s on 16 vCPUs (AMD EPYC).", "anneals by molecular dynamics, and relaxations with a learned potential, and not DFT (76 atoms): 94 s on one shared H100.", "relaxations with a learned potential, and not DFT (76 atoms): 1 s on one shared H100.", "rev-vdW-DF2 relaxation of a slab in our DFT code, 5 runs (76 atoms): 74 to 203 s each on 16 vCPUs (AMD EPYC, Intel Xeon).", "rev-vdW-DF2 single point on a slab in our DFT code, with a search for lower electronic states, 4 runs (76 to 80 atoms): 24 to 715 s each on 16 vCPUs (AMD EPYC, Intel Xeon).", "a search for a fragment's poses with the learned potential PET-MAD (80 atoms): 1,375 s on 16 vCPUs (Intel Xeon).", "a search for a step's saddles with the learned potential PET-MAD (80 atoms): 1,194 s on 16 vCPUs (Intel Xeon).", "rev-vdW-DF2 search for a saddle and its ends in our DFT code, with the learned potential PET-MAD choosing the steps (80 atoms): 1,368 s on 16 vCPUs (AMD EPYC).", "r²SCAN+rVV10 single point on a slab in our DFT code, with a search for lower electronic states, 3 runs (76 to 80 atoms): 164 to 7,492 s each on 16 vCPUs (Intel Xeon).", "optB88-vdW single point on a slab in our DFT code, with a search for lower electronic states, 2 runs (76 to 80 atoms): 48 to 1,013 s each on 16 vCPUs (AMD EPYC, Intel Xeon).", "RPBE single point on a slab in our DFT code, with a search for lower electronic states, 2 runs (76 to 80 atoms): 55 to 2,132 s each on 16 vCPUs (Intel Xeon).", "rev-vdW-DF2 force constants of an adsorbate by finite differences in our DFT code (80 atoms): 732 s on 16 vCPUs (Intel Xeon)."]}